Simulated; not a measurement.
{"formula": "CaLaPH2", "space_group": "Cmcm", "property": "spin–orbit splittings at the band edges", "method": {"name": "r²SCAN with spin–orbit coupling", "program": "dft", "known_error": "In our tests on 11 semiconductors with no atom heavier than tellurium, r²SCAN's split-off energies were typically 5% under the measured ones (in Carrier and Wei, arXiv:cond-mat/0403409), while its gaps are usually too narrow, and its spin splittings have had only one test against measurement (Sakano et al., arXiv:1205.3005)."}, "notes": ["The bands, and so the gap, were made self-consistent with spin–orbit coupling, with no atom moved.", "The crystal has an inversion, which with time reversal keeps every level twofold, so no band's spins are split.", "Coordinates of k are in the reciprocal axes of the conventional cell."], "structure": {"cell": {"a": 4.004, "b": 11.962, "c": 7.432}, "sites": [["Ca", "4a", 0, 0, 0], ["La", "4c", 0, 0.2618, 0.25], ["P", "4c", 0, 0.5704, 0.25], ["H", "8f", 0, 0.1866, 0.5714]], "relaxed_in": "r²SCAN", "starting_structure": "a calculated one from the Alexandria database"}, "values": {"r²SCAN_gap_without_the_coupling_eV": 0.78, "r²SCAN_gap_with_the_coupling_eV": 0.78, "valence_top_at": "zone-boundary point k = (0, 1, 0)", "conduction_bottom_at": "Γ", "valence_spin_splitting_meV": 0, "valence_spin_splitting_coefficient_α_eV_Å": 0, "conduction_spin_splitting_meV": 0, "conduction_spin_splitting_coefficient_α_eV_Å": 0}, "ground_state": {"method": "r²SCAN", "program": "dft", "energy_above_hull_meV_per_atom": 55, "magnetic_order": "none"}, "notes_on_the_results": {"notes": ["Without the coupling, neither edge is a threefold level that lies clear of the other bands, so no split-off energy is given.", "The remaining notes are on the crystal's structure and ground state.", "At its size, the gap in r²SCAN is typically 20 to 40% too narrow, by our tests, and can be under half the real one."]}, "run_times": {"this_property": ["r²SCAN+SOC single point with band energies (10 atoms, 96 k-points, with a search for the band edges over many further k-points): 12 s on 16 vCPUs (Intel Xeon)."]}}